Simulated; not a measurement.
{"material": "amorphous Y₀.₆Zr₀.₄O₁.₇ on Si", "family": "amorphous insulators on silicon, germanium and other cubic channels", "design": {"channel": "Si", "host": "Y", "guest": "Zr", "share": 0.4, "nitrogen": 0}, "what": "one periodic stack of amorphous Y₀.₆Zr₀.₄O₁.₇ and Si(001), with two interfaces", "formula": "Y24Zr16O84Si88", "method": "A stack is periodic, with two abrupt interfaces on Si(001), and has no native oxide, interlayer, hydrogen or fixed charge. The insulator has just enough extra anions to take the electrons of the faces' cut bonds. The insulator was melted and quenched between the faces by the learned potential PET-MAD, with every mass set to 25 u, under restraints that keep the channel whole, its back bonds free of anions, the anions apart and the film unpolarised. Then r²SCAN relaxed it for up to about eight steps at one k-point, with the channel's inner planes held, and lined up the two sides by the potentials at their atoms. The insulator's edges are medians over 6 cells of the glass alone, which PET-MAD quenched and r²SCAN relaxed. They are from PBE0 with 1/ε∞ of exact exchange, in one snapshot of PET-MAD's zero-point and 300 K vibrations. The channel's edges are HSE06's at r²SCAN's lattice, with the valence edge raised as spin–orbit coupling raises r²SCAN's. The code is our DFT code, but for the channel's lattice and spin–orbit shift and the glass's ε∞, which are VASP's.", "check_against_measurements": {"summary": "This method failed its check, against internal photoemission from one group on 12 channels and photoemission from seven groups on silicon. Between channels, a change in the insulator's conduction edge over the channel's valence edge was 0.68 eV off (root mean square), where 0.5 was allowed and predicting no change gives 0.70. A change of insulator was 0.69 eV off for electrons, against 0.64, and 0.87 for holes, against 0.92. Without silica, both were about twice as far off as predicting no change. Against internal photoemission, the conduction edges of insulators other than silica lay 0.5 eV too low on silicon, on average, and 0.5 eV too high on germanium. Barriers for holes were 0.7 eV too high on average, and Al₂O₃'s and HfO₂'s on silicon 0.9 to 2.3 eV too high. Nine of the alloy channels weren't compared, SiGe among them. The channel's gap, which the barrier for electrons subtracts, is unchecked, as are the density, the permittivity and the bonds.", "properties": {}}, "caveats": ["The potential feels no long-range field, and it sets where the ions near the interface end up, and so the interface's dipole. Melting eight pairs again in r²SCAN moved their mean barriers by up to 0.7 eV, and the standard errors leave that out.", "A stack has a gap if r²SCAN gives it over 0.3 eV at its one k-point. The others are averaged in, and the mean is unsound if they are the majority.", "By our own rule, a cell is partly crystallised if its cations' strongest Bragg peak is over half a perfect crystal's. Glassy ones have 0.15 to 0.4 of it, and some lie between.", "The hybrid's gaps of these glasses can miss those of real films by about 2 eV either way. Silica's is 9.9 eV against a measured 8.9 (Afanas'ev and Stesmans, 2000)."], "against_photoemission": "This very pair wasn't compared. In the check's Y₂O₃ on Si, the insulator's conduction edge over the channel's valence edge is 0.13 eV below the median of 2 series of measurements (whose values span 0.4 eV), and the barrier for holes is 0.14 eV below the median of 2 series of measurements (whose values span 0.8 eV). This design may miss by another amount.", "this_stack": {"electron_barrier_ev": 1.949, "hole_barrier_ev": 2.764, "r2scan_gap_at_one_k_point_ev": 1.103}, "mean_of_all_stacks": {"electron_barrier_ev": 1.809, "hole_barrier_ev": 2.905, "percent_with_a_gap": 90.0}, "partly_crystallised": false, "strongest_bragg_peak_of_the_cations": 0.268, "mean_atom_of_the_channel_faces": {"bonds_to_insulator_anions": 1.938, "bonds_to_insulator_cations": 0.0, "bonds_along_the_face": 0.125, "share_with_under_four_bonds": 0.0}, "largest_force_left_ev_angstrom": 1.788, "quench_ps": 13.8, "structure_from_learned_potential": {"lattice_angstrom": [[10.88, 0.0, 0.0], [0.0, 10.88, 0.0], [0.0, 0.0, 30.337]], "sites_fractional": [["Si", 0.0158, 0.025, 0.4506], ["Si", 0.2054, 0.246, 0.4512], ["Si", 0.9647, 0.4776, 0.4512], ["Si", 0.2651, 0.7699, 0.4443], ["Si", 0.4701, 0.9893, 0.4415], ["Si", 0.7657, 0.262, 0.4447], ["Si", 0.5003, 0.5269, 0.46], ["Si", 0.7112, 0.7392, 0.463], ["Si", 0.1069, 0.3789, 0.4025], ["Si", 0.3598, 0.1412, 0.405], ["Si", 0.1174, 0.8801, 0.4047], ["Si", 0.3733, 0.6209, 0.4046], ["Si", 0.6133, 0.3817, 0.4098], ["Si", 0.8802, 0.1271, 0.4015], ["Si", 0.6252, 0.8756, 0.4066], ["Si", 0.8598, 0.6334, 0.4123], ["Si", 0.9984, 0.2498, 0.3559], ["Si", 0.2476, 0.0018, 0.3592], ["Si", 0.9928, 0.7475, 0.3622], ["Si", 0.2466, 0.4977, 0.3598], ["Si", 0.4982, 0.2545, 0.3609], ["Si", 0.7502, 0.9984, 0.3599], ["Si", 0.5009, 0.749, 0.3598], ["Si", 0.745, 0.5029, 0.3627], ["Si", 0.125, 0.125, 0.3138], ["Si", 0.375, 0.375, 0.3138], ["Si", 0.125, 0.625, 0.3138], ["Si", 0.375, 0.875, 0.3138], ["Si", 0.625, 0.125, 0.3138], ["Si", 0.875, 0.375, 0.3138], ["Si", 0.625, 0.625, 0.3138], ["Si", 0.875, 0.875, 0.3138], ["Si", 0.0, 0.0, 0.269], ["Si", 0.25, 0.25, 0.269], ["Si", 0.0, 0.5, 0.269], ["Si", 0.25, 0.75, 0.269], ["Si", 0.5, 0.0, 0.269], ["Si", 0.75, 0.25, 0.269], ["Si", 0.5, 0.5, 0.269], ["Si", 0.75, 0.75, 0.269], ["Si", 0.125, 0.375, 0.2241], ["Si", 0.375, 0.125, 0.2241], ["Si", 0.125, 0.875, 0.2241], ["Si", 0.375, 0.625, 0.2241], ["Si", 0.625, 0.375, 0.2241], ["Si", 0.875, 0.125, 0.2241], ["Si", 0.625, 0.875, 0.2241], ["Si", 0.875, 0.625, 0.2241], ["Si", 0.0, 0.25, 0.1793], ["Si", 0.25, 0.0, 0.1793], ["Si", 0.0, 0.75, 0.1793], ["Si", 0.25, 0.5, 0.1793], ["Si", 0.5, 0.25, 0.1793], ["Si", 0.75, 0.0, 0.1793], ["Si", 0.5, 0.75, 0.1793], ["Si", 0.75, 0.5, 0.1793], ["Si", 0.125, 0.125, 0.1345], ["Si", 0.375, 0.375, 0.1345], ["Si", 0.125, 0.625, 0.1345], ["Si", 0.375, 0.875, 0.1345], ["Si", 0.625, 0.125, 0.1345], ["Si", 0.875, 0.375, 0.1345], ["Si", 0.625, 0.625, 0.1345], ["Si", 0.875, 0.875, 0.1345], ["Si", 0.9997, 0.0046, 0.0927], ["Si", 0.2543, 0.2496, 0.0884], ["Si", 0.0034, 0.4975, 0.0886], ["Si", 0.252, 0.7485, 0.089], ["Si", 0.5032, 0.0051, 0.0865], ["Si", 0.75, 0.2504, 0.0877], ["Si", 0.495, 0.5049, 0.0898], ["Si", 0.752, 0.7498, 0.0921], ["Si", 0.1379, 0.3812, 0.0445], ["Si", 0.3819, 0.1341, 0.0385], ["Si", 0.13, 0.8873, 0.0497], ["Si", 0.3761, 0.6287, 0.0415], ["Si", 0.6239, 0.3857, 0.0457], ["Si", 0.8869, 0.1275, 0.0449], ["Si", 0.6504, 0.8866, 0.0462], ["Si", 0.8751, 0.6289, 0.0467], ["Si", 0.0294, 0.2389, 0.001], ["Si", 0.2283, 0.0223, 0.9985], ["Si", 0.9795, 0.7863, 0.0101], ["Si", 0.3007, 0.5107, 0.9766], ["Si", 0.4964, 0.2857, 0.9942], ["Si", 0.8299, 0.9549, 0.0012], ["Si", 0.5334, 0.7537, 0.0045], ["Si", 0.7257, 0.5323, 0.0009], ["O", 0.592, 0.5285, 0.8895], ["Zr", 0.1553, 0.8542, 0.7166], ["O", 0.8379, 0.8091, 0.5942], ["O", 0.8117, 0.2954, 0.624], ["Y", 0.9254, 0.0457, 0.7515], ["Zr", 0.6665, 0.3675, 0.9044], ["O", 0.306, 0.9157, 0.5883], ["O", 0.0113, 0.8765, 0.6714], ["O", 0.1405, 0.6622, 0.5806], ["O", 0.8589, 0.3702, 0.4675], ["O", 0.5011, 0.0358, 0.6641], ["Y", 0.9299, 0.6231, 0.7475], ["O", 0.1175, 0.5572, 0.7221], ["Y", 0.6194, 0.0058, 0.9235], ["Y", 0.2659, 0.3673, 0.8863], ["O", 0.4579, 0.6299, 0.6767], ["O", 0.7218, 0.1829, 0.4873], ["O", 0.0775, 0.3777, 0.8715], ["O", 0.7932, 0.1859, 0.7836], ["O", 0.1244, 0.0223, 0.7433], ["Zr", 0.2136, 0.5403, 0.7798], ["O", 0.7587, 0.9307, 0.7189], ["O", 0.7738, 0.4703, 0.9559], ["O", 0.0522, 0.7296, 0.9679], ["O", 0.0159, 0.4649, 0.6492], ["Y", 0.3964, 0.8592, 0.5312], ["O", 0.1812, 0.4573, 0.9502], ["Zr", 0.1908, 0.7613, 0.9224], ["Y", 0.2292, 0.144, 0.7858], ["Y", 0.201, 0.2489, 0.5625], ["Y", 0.6446, 0.1748, 0.6331], ["O", 0.1202, 0.1273, 0.4683], ["O", 0.1454, 0.3535, 0.7791], ["O", 0.7288, 0.1147, 0.8775], ["O", 0.0001, 0.2697, 0.5693], ["O", 0.0541, 0.6143, 0.8054], ["O", 0.5266, 0.3118, 0.8653], ["Y", 0.1055, 0.3462, 0.7055], ["Zr", 0.9626, 0.1668, 0.6276], ["Y", 0.1222, 0.8563, 0.6061], ["O", 0.8165, 0.9881, 0.9492], ["O", 0.7441, 0.6737, 0.7766], ["O", 0.0049, 0.821, 0.7603], ["Y", 0.5939, 0.1529, 0.8244], ["Zr", 0.4475, 0.4583, 0.6929], ["Y", 0.4131, 0.857, 0.7972], ["O", 0.4506, 0.0715, 0.7717], ["O", 0.283, 0.2233, 0.7185], ["O", 0.5072, 0.8373, 0.9613], ["O", 0.3364, 0.6282, 0.9443], ["O", 0.3336, 0.8092, 0.8801], ["O", 0.1711, 0.1924, 0.6335], ["O", 0.4956, 0.0193, 0.4939], ["O", 0.5981, 0.3389, 0.7833], ["Zr", 0.713, 0.8038, 0.8241], ["Zr", 0.6793, 0.6963, 0.5834], ["O", 0.4309, 0.4984, 0.5065], ["O", 0.0092, 0.125, 0.8195], ["Y", 0.9755, 0.462, 0.9211], ["O", 0.0202, 0.5101, 0.4991], ["O", 0.6441, 0.7936, 0.6458], ["O", 0.5311, 0.7091, 0.8254], ["O", 0.0097, 0.0185, 0.5865], ["Zr", 0.5821, 0.0091, 0.727], ["Zr", 0.0844, 0.7987, 0.8243], ["O", 0.2646, 0.9548, 0.9527], ["Y", 0.5104, 0.4907, 0.8194], ["Zr", 0.3283, 0.1411, 0.6655], ["Zr", 0.7299, 0.3181, 0.7411], ["Y", 0.9196, 0.0293, 0.8776], ["O", 0.6331, 0.9457, 0.7974], ["O", 0.6082, 0.6291, 0.4713], ["O", 0.3959, 0.502, 0.7553], ["O", 0.6404, 0.3247, 0.5558], ["O", 0.4971, 0.8405, 0.7265], ["O", 0.5844, 0.2307, 0.9555], ["Zr", 0.2886, 0.0074, 0.8821], ["Zr", 0.5687, 0.1691, 0.5283], ["O", 0.2515, 0.733, 0.4967], ["O", 0.2737, 0.4406, 0.6704], ["O", 0.9452, 0.965, 0.491], ["O", 0.8129, 0.0452, 0.6354], ["O", 0.1282, 0.1305, 0.986], ["O", 0.8966, 0.8673, 0.8361], ["Y", 0.6347, 0.6858, 0.7113], ["O", 0.6659, 0.83, 0.8881], ["O", 0.2612, 0.1799, 0.8619], ["O", 0.2412, 0.7518, 0.7736], ["O", 0.2567, 0.4415, 0.5819], ["O", 0.2768, 0.9637, 0.6791], ["O", 0.229, 0.3271, 0.4951], ["O", 0.4027, 0.3933, 0.9714], ["O", 0.3717, 0.8767, 0.4528], ["Y", 0.8348, 0.9642, 0.5493], ["O", 0.7311, 0.7918, 0.5129], ["O", 0.103, 0.9177, 0.8879], ["O", 0.9642, 0.2942, 0.9586], ["O", 0.6496, 0.0605, 0.5688], ["O", 0.9669, 0.1919, 0.6963], ["O", 0.2438, 0.9574, 0.8194], ["Y", 0.424, 0.8285, 0.6478], ["O", 0.82, 0.5531, 0.5767], ["Zr", 0.1678, 0.5608, 0.6373], ["Y", 0.8079, 0.4915, 0.6452], ["Y", 0.5049, 0.7084, 0.9011], ["O", 0.505, 0.7548, 0.5731], ["O", 0.4733, 0.3014, 0.647], ["Y", 0.9579, 0.3219, 0.817], ["O", 0.4722, 0.0278, 0.8745], ["O", 0.218, 0.7369, 0.661], ["O", 0.6624, 0.1765, 0.7056], ["O", 0.8255, 0.3825, 0.873], ["O", 0.3182, 0.5022, 0.8391], ["O", 0.829, 0.6717, 0.6842], ["O", 0.6102, 0.5436, 0.6117], ["Y", 0.4738, 0.419, 0.5795], ["Y", 0.2056, 0.547, 0.5234], ["O", 0.6219, 0.6373, 0.9872], ["Zr", 0.8261, 0.8665, 0.6587], ["Y", 0.8449, 0.3791, 0.5467], ["O", 0.6516, 0.4684, 0.7024], ["O", 0.411, 0.2209, 0.559], ["O", 0.8906, 0.4165, 0.7522], ["O", 0.0939, 0.6786, 0.8802]]}, "structure_after_r2scan": {"lattice_angstrom": [[10.88, 0.0, 0.0], [0.0, 10.88, 0.0], [0.0, 0.0, 30.337]], "sites_fractional": [["Si", 0.0114, 0.0222, 0.4494], ["Si", 0.2065, 0.2393, 0.4494], ["Si", 0.9749, 0.4782, 0.4478], ["Si", 0.2648, 0.7621, 0.4442], ["Si", 0.4708, 0.9788, 0.4387], ["Si", 0.7701, 0.2708, 0.4433], ["Si", 0.5023, 0.5172, 0.457], ["Si", 0.7132, 0.73, 0.4593], ["Si", 0.1102, 0.3732, 0.4004], ["Si", 0.3625, 0.1369, 0.4051], ["Si", 0.1152, 0.8748, 0.4057], ["Si", 0.3717, 0.6151, 0.4037], ["Si", 0.6161, 0.3814, 0.4074], ["Si", 0.8767, 0.1262, 0.4015], ["Si", 0.6266, 0.8694, 0.4045], ["Si", 0.8619, 0.6292, 0.4103], ["Si", 0.9962, 0.2468, 0.3553], ["Si", 0.2459, 0.9987, 0.3597], ["Si", 0.9928, 0.7465, 0.3612], ["Si", 0.2459, 0.4953, 0.3584], ["Si", 0.4983, 0.252, 0.3602], ["Si", 0.7491, 0.9974, 0.3591], ["Si", 0.4988, 0.7453, 0.3589], ["Si", 0.7464, 0.5023, 0.3608], ["Si", 0.125, 0.125, 0.3138], ["Si", 0.375, 0.375, 0.3138], ["Si", 0.125, 0.625, 0.3138], ["Si", 0.375, 0.875, 0.3138], ["Si", 0.625, 0.125, 0.3138], ["Si", 0.875, 0.375, 0.3138], ["Si", 0.625, 0.625, 0.3138], ["Si", 0.875, 0.875, 0.3138], ["Si", 0.0, 0.0, 0.269], ["Si", 0.25, 0.25, 0.269], ["Si", 0.0, 0.5, 0.269], ["Si", 0.25, 0.75, 0.269], ["Si", 0.5, 0.0, 0.269], ["Si", 0.75, 0.25, 0.269], ["Si", 0.5, 0.5, 0.269], ["Si", 0.75, 0.75, 0.269], ["Si", 0.125, 0.375, 0.2241], ["Si", 0.375, 0.125, 0.2241], ["Si", 0.125, 0.875, 0.2241], ["Si", 0.375, 0.625, 0.2241], ["Si", 0.625, 0.375, 0.2241], ["Si", 0.875, 0.125, 0.2241], ["Si", 0.625, 0.875, 0.2241], ["Si", 0.875, 0.625, 0.2241], ["Si", 0.0, 0.25, 0.1793], ["Si", 0.25, 0.0, 0.1793], ["Si", 0.0, 0.75, 0.1793], ["Si", 0.25, 0.5, 0.1793], ["Si", 0.5, 0.25, 0.1793], ["Si", 0.75, 0.0, 0.1793], ["Si", 0.5, 0.75, 0.1793], ["Si", 0.75, 0.5, 0.1793], ["Si", 0.125, 0.125, 0.1345], ["Si", 0.375, 0.375, 0.1345], ["Si", 0.125, 0.625, 0.1345], ["Si", 0.375, 0.875, 0.1345], ["Si", 0.625, 0.125, 0.1345], ["Si", 0.875, 0.375, 0.1345], ["Si", 0.625, 0.625, 0.1345], ["Si", 0.875, 0.875, 0.1345], ["Si", 0.0015, 0.0019, 0.0919], ["Si", 0.2583, 0.249, 0.0855], ["Si", 0.0011, 0.499, 0.0878], ["Si", 0.2538, 0.7466, 0.0888], ["Si", 0.5036, 0.0013, 0.0858], ["Si", 0.7509, 0.2469, 0.0874], ["Si", 0.5007, 0.5003, 0.0898], ["Si", 0.7524, 0.7477, 0.0912], ["Si", 0.1118, 0.3608, 0.0426], ["Si", 0.3793, 0.1234, 0.0359], ["Si", 0.1297, 0.8811, 0.0487], ["Si", 0.381, 0.6239, 0.0424], ["Si", 0.6252, 0.3784, 0.0441], ["Si", 0.878, 0.1146, 0.0438], ["Si", 0.6445, 0.8778, 0.0438], ["Si", 0.8715, 0.6228, 0.0449], ["Si", 0.0137, 0.2176, 0.9974], ["Si", 0.2222, 0.0119, 0.9953], ["Si", 0.9777, 0.7797, 0.0104], ["Si", 0.3074, 0.5004, 0.9827], ["Si", 0.4966, 0.274, 0.9941], ["Si", 0.8262, 0.9401, 0.0015], ["Si", 0.5326, 0.7403, 0.0022], ["Si", 0.7258, 0.5224, 0.9982], ["O", 0.5822, 0.4927, 0.8893], ["Zr", 0.1609, 0.8121, 0.7167], ["O", 0.8456, 0.7645, 0.5925], ["O", 0.8264, 0.254, 0.6237], ["Y", 0.9326, 0.0087, 0.7497], ["Zr", 0.6711, 0.3422, 0.9043], ["O", 0.3284, 0.8813, 0.587], ["O", 0.0209, 0.8335, 0.6707], ["O", 0.1558, 0.6341, 0.582], ["O", 0.8716, 0.3712, 0.466], ["O", 0.5079, 0.995, 0.6613], ["Y", 0.933, 0.579, 0.7453], ["O", 0.125, 0.5199, 0.7225], ["Y", 0.6312, 0.9577, 0.9195], ["Y", 0.2741, 0.3314, 0.8884], ["O", 0.465, 0.5733, 0.6732], ["O", 0.7193, 0.2087, 0.4889], ["O", 0.0868, 0.3488, 0.8752], ["O", 0.7989, 0.1502, 0.7823], ["O", 0.1316, 0.9784, 0.7439], ["Zr", 0.219, 0.5003, 0.7803], ["O", 0.7723, 0.895, 0.7155], ["O", 0.7759, 0.4637, 0.9524], ["O", 0.0443, 0.7291, 0.9659], ["O", 0.0268, 0.4304, 0.6479], ["Y", 0.4191, 0.8339, 0.5291], ["O", 0.1663, 0.4487, 0.9807], ["Zr", 0.1831, 0.7355, 0.9211], ["Y", 0.2346, 0.11, 0.7846], ["Y", 0.2066, 0.2282, 0.5607], ["Y", 0.6549, 0.1364, 0.6301], ["O", 0.1198, 0.1214, 0.4655], ["O", 0.1501, 0.3161, 0.7787], ["O", 0.7409, 0.0599, 0.8717], ["O", 0.0041, 0.2263, 0.5662], ["O", 0.0513, 0.5665, 0.806], ["O", 0.5526, 0.2746, 0.8603], ["Y", 0.1091, 0.3096, 0.7045], ["Zr", 0.975, 0.1241, 0.6254], ["Y", 0.1451, 0.8261, 0.6076], ["O", 0.823, 0.9641, 0.9482], ["O", 0.7451, 0.6283, 0.7738], ["O", 0.0085, 0.7746, 0.7588], ["Y", 0.6075, 0.113, 0.8205], ["Zr", 0.451, 0.4067, 0.6952], ["Y", 0.4233, 0.8206, 0.7937], ["O", 0.4681, 0.0339, 0.7667], ["O", 0.2867, 0.1845, 0.7171], ["O", 0.5, 0.8131, 0.9569], ["O", 0.3205, 0.5901, 0.9398], ["O", 0.3322, 0.7746, 0.8794], ["O", 0.1814, 0.1551, 0.63], ["O", 0.5104, 0.9998, 0.4903], ["O", 0.5937, 0.3012, 0.7751], ["Zr", 0.7155, 0.7579, 0.8218], ["Zr", 0.6885, 0.6575, 0.5805], ["O", 0.4415, 0.4785, 0.504], ["O", 0.0165, 0.0905, 0.8184], ["Y", 0.9672, 0.4505, 0.9166], ["O", 0.0477, 0.5224, 0.4905], ["O", 0.6513, 0.7533, 0.6441], ["O", 0.533, 0.6691, 0.824], ["O", 0.0251, 0.9753, 0.5856], ["Zr", 0.5928, 0.9671, 0.7231], ["Zr", 0.0796, 0.7466, 0.8227], ["O", 0.255, 0.9401, 0.9494], ["Y", 0.517, 0.4503, 0.8177], ["Zr", 0.3345, 0.1011, 0.664], ["Zr", 0.7367, 0.278, 0.7377], ["Y", 0.9277, 0.9865, 0.8747], ["O", 0.6412, 0.8985, 0.7932], ["O", 0.6035, 0.6267, 0.4671], ["O", 0.3971, 0.4684, 0.7556], ["O", 0.6423, 0.2796, 0.5676], ["O", 0.503, 0.7968, 0.7222], ["O", 0.583, 0.2251, 0.9538], ["Zr", 0.3023, 0.9735, 0.8792], ["Zr", 0.5726, 0.1456, 0.5274], ["O", 0.2627, 0.7203, 0.4965], ["O", 0.2795, 0.3983, 0.6706], ["O", 0.9357, 0.9703, 0.4901], ["O", 0.8228, 0.0013, 0.6292], ["O", 0.1228, 0.1208, 0.9815], ["O", 0.8988, 0.8203, 0.8342], ["Y", 0.6395, 0.637, 0.7069], ["O", 0.6696, 0.784, 0.8864], ["O", 0.2739, 0.151, 0.8612], ["O", 0.241, 0.7115, 0.7768], ["O", 0.2669, 0.4151, 0.582], ["O", 0.2761, 0.9249, 0.6753], ["O", 0.2297, 0.317, 0.4941], ["O", 0.3932, 0.3741, 0.9714], ["O", 0.3693, 0.8712, 0.451], ["Y", 0.8432, 0.9282, 0.5509], ["O", 0.7394, 0.7735, 0.5098], ["O", 0.1089, 0.875, 0.8798], ["O", 0.9554, 0.2833, 0.9558], ["O", 0.6548, 0.0258, 0.5644], ["O", 0.9789, 0.1472, 0.6943], ["O", 0.2704, 0.9337, 0.8164], ["Y", 0.4348, 0.7887, 0.6463], ["O", 0.8253, 0.5054, 0.5707], ["Zr", 0.1804, 0.5262, 0.6375], ["Y", 0.8193, 0.4519, 0.6411], ["Y", 0.5001, 0.6731, 0.8997], ["O", 0.5151, 0.713, 0.5697], ["O", 0.476, 0.2582, 0.6468], ["Y", 0.9661, 0.2881, 0.8174], ["O", 0.4841, 0.9908, 0.8712], ["O", 0.234, 0.6979, 0.6626], ["O", 0.6761, 0.1338, 0.7024], ["O", 0.8301, 0.3614, 0.8704], ["O", 0.3248, 0.4564, 0.8389], ["O", 0.8367, 0.6304, 0.6818], ["O", 0.6245, 0.5094, 0.6105], ["Y", 0.4787, 0.3879, 0.5838], ["Y", 0.2223, 0.5304, 0.5225], ["O", 0.6194, 0.6242, 0.9836], ["Zr", 0.8364, 0.822, 0.657], ["Y", 0.8393, 0.3251, 0.5455], ["O", 0.6632, 0.4242, 0.6979], ["O", 0.412, 0.1964, 0.554], ["O", 0.9011, 0.3732, 0.7494], ["O", 0.0833, 0.6322, 0.8844]]}, "definitions": "The barrier for holes is the channel's valence edge less the insulator's, and that for electrons is the insulator's conduction edge less the channel's. By our own rule, the glass's valence edge passes over one filled level for every 20 anions, which in oxides usually puts it 0.2 to 0.7 eV under the highest, and with nitrogen can put it further. Its conduction edge passes over up to as many empty levels that are spread over fewer than ten atoms.", "run_times": ["r²SCAN and HSE06 on the channel's crystal in our DFT code (8 atoms): 26 s on 16 vCPUs (Intel Xeon).", "melt, quench and vibrations of the glass with PET-MAD, 6 runs (100 atoms): 1,414 to 1,990 s each on 4 vCPUs (AMD EPYC).", "r²SCAN relaxation of the glass in our DFT code, 6 runs (100 atoms): 198 to 527 s each on 16 vCPUs (AMD EPYC, Intel Xeon).", "levels of the glass in our DFT code, once with HSE06 and twice with dielectric-dependent PBE0, 6 runs (100 atoms): 188 to 588 s each on 16 vCPUs (AMD EPYC, Intel Xeon).", "melt and quench of the insulator on the channel with PET-MAD, 10 runs (212 atoms): 784 to 1,228 s each on 16 vCPUs (AMD EPYC, Intel Xeon).", "r²SCAN relaxation of the stack in our DFT code, 10 runs (212 atoms): 115 to 446 s each on 16 vCPUs (AMD EPYC, Intel Xeon)."]}